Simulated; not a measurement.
{"formula": "YNi3Ga4", "space_group": "P4/mmm", "property": "Bader charges", "method": {"name": "r²SCAN, with Bader's analysis of the density", "program": "our DFT code", "known_error": "In our tests on over 100 crystals, our DFT code's and VASP's mean charges of an element differed by 0.01 e in the median, and by about 0.3 e at most, in perchlorates, where our DFT code's match a calculation with all the electrons."}, "notes": ["Sites are numbered by element in the order of the structure's list, and are given only where an element's atoms differ by 0.05 e or more.", "A Bader charge is not an oxidation state: in a salt it's usually smaller, and in an alloy it also counts how the atoms share the space.", "Our own script averages the atoms' charges, and gives any maximum of the density on a bond between two like atoms of a non-metal or metalloid to those atoms.", "Electrons between the atoms, as in an electride, count as an atom's unless the density has a maximum there."], "structure": {"cell": {"a": 3.996, "c": 7.795}, "sites": [["Y", "1a", 0, 0, 0], ["Ni", "1b", 0, 0, 0.5], ["Ni", "2h", 0.5, 0.5, 0.1474], ["Ga", "4i", 0, 0.5, 0.3228]], "relaxed_in": "r²SCAN", "starting_structure": "a calculated one from the Alexandria database"}, "values": {"mean_charges_e": {"Y": 1.74, "Ni": -0.77, "Ga": 0.14}, "charges_of_unlike_sites_e": {"Ni1": -0.64, "Ni2": -0.84}, "mean_basin_volumes_Å3": {"Y": 15.4, "Ni": 15.9, "Ga": 15.4}}, "ground_state": {"method": "r²SCAN", "program": "our DFT code", "energy_above_hull_meV_per_atom": 96, "magnetic_order": "none"}, "run_times": {"this_property": ["Our DFT code, r²SCAN single point with Bader charges (8 atoms, 810 k-points): 49 s on 4 vCPUs (Intel Xeon)."]}}